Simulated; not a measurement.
{"formula": "Ni2SbO3", "space_group": "P-1", "property": "relaxed structure and formation energy", "method": {"name": "r²SCAN+U (U = 2.4 eV on Ni)", "program": "dft", "known_error": "On oxides and halides with a U in our tests, it missed measured formation enthalpies by 0.03 eV per atom and volumes by 1% on average. Its competing phases and elements may have used any of our builds. Put on one zero, their energies agreed within 0.13 meV per atom in nine of ten, but about one magnetic run in fifty ended in another state."}, "notes": ["A learned potential took the relaxation's first steps, and DFT finished it. No distortion of lower symmetry was looked for, except any that an order of spins or orbitals brings, so the crystal may be unstable against one.", "The values with spin–orbit coupling rest on a further run, with no atom moved and the spins started along c. All the others leave it out.", "The hull is built from a list of measured and predicted phases of these elements, in the same method. Most of those were relaxed by a learned potential and then loosely by DFT, which in a few left the potential's cell as it was.", "The energies of the metals with a U, and of O₂, F₂ and Cl₂, each have a shift that is fitted to measured formation enthalpies.", "A label such as Ni1 counts that element's sites, in the structure's order.", "The formation energy is relative to Ni's fitted energy, rhombohedral Sb and O₂'s fitted energy.", "Our list of phases has no other structure of this formula, so none was compared.", "Its gap is called direct or indirect in the zone of the magnetic cell, which is twice as large as the crystal's primitive cell and folds its bands.", "In our tests on oxides of divalent Mn or Ni, the gap in r²SCAN with a U was mostly too narrow, by up to 1.8 eV.", "r²SCAN+U can choose the wrong magnetic order, or give one to a crystal that really has none."], "caution": "Some of these results are doubtful; see the notes after them.", "values": {"formation_energy_eV_per_atom": -0.94, "energy_above_hull_meV_per_atom": 316, "band_gap_eV": 1.05, "gap_is_direct": false, "least_direct_gap_eV": 1.09, "density_g_per_cm3": 5.77, "volume_Å3_per_atom": 13.77, "magnetic_order": "antiferromagnetic", "kind_of_order_is_decided_in_this_method": true, "net_moment_μB_per_formula_unit": 0.0, "formation_energy_with_spin_orbit_eV_per_atom": -0.936, "band_gap_with_spin_orbit_eV": 1.05, "dimensions_of_bonding": 3, "is_polar": false, "nearest_neighbours_Å": {"Ni–O": 2.0, "Sb–O": 2.02}, "neighbours": {"Ni1": "5 O at 2.04 to 2.10 Å and 1 Sb at 2.83 Å [NiO₅ square pyramid]", "Ni2": "5 O at 2.00 to 2.05 Å and 1 Ni at 2.76 Å [NiO₅ square pyramid]", "Sb": "3 O (1 at 2.02, 1 at 2.09 and 1 at 2.48 Å, the nearest two 124° apart), 1 Ni at 2.83 Å and 1 Sb at 2.85 Å [SbO₃, flat, with angles of 79, 124 and 157°]", "O1": "4 Ni at 2.04 to 2.09 Å and 1 Sb at 2.48 Å", "O2": "3 Ni (1 at 2.00, 1 at 2.01 and 1 at 2.05 Å) and 1 Sb at 2.09 Å", "O3": "1 Sb at 2.02 Å and 3 Ni (2 at 2.04 and 1 at 2.10 Å)"}, "lowest_mixture_of_other_formulas": [{"formula": "NiSb2O4", "space_group": "P4_2/mbc", "share_of_atoms": 0.583, "formation_energy_eV_per_atom": -1.448, "structure_is_from": "the Materials Project"}, {"formula": "NiO", "space_group": "Fm-3m", "share_of_atoms": 0.333, "formation_energy_eV_per_atom": -1.234, "structure_is_from": "the Materials Project"}, {"formula": "Ni", "share_of_atoms": 0.083}], "energy_above_that_mixture_meV_per_atom": 316}, "structure": {"cell": {"a": 5.161, "b": 5.95, "c": 6.123, "alpha": 105.6, "beta": 100.51, "gamma": 107.65}, "sites": [["Ni", "2i", 0.2276, 0.0283, 0.3949], ["Ni", "2i", 0.2389, 0.5369, 0.4222], ["Sb", "2i", 0.3166, 0.1168, 0.9211], ["O", "2i", 0.0368, 0.7704, 0.5405], ["O", "2i", 0.4311, 0.312, 0.2844], ["O", "2i", 0.4388, 0.7982, 0.2891]], "relaxed_in": "r²SCAN+U (U = 2.4 eV on Ni)", "before_relaxation": {"source": "a calculated one from the Alexandria database", "space_group": "P-1", "cell": {"a": 5.246, "b": 6.007, "c": 6.183, "alpha": 105.79, "beta": 100.2, "gamma": 108}, "sites": [["Ni", "2i", 0.2318, 0.0293, 0.3976], ["Ni", "2i", 0.2408, 0.536, 0.424], ["Sb", "2i", 0.3158, 0.1126, 0.9186], ["O", "2i", 0.0427, 0.7746, 0.5483], ["O", "2i", 0.429, 0.31, 0.2848], ["O", "2i", 0.4332, 0.7958, 0.2873]]}}, "notes_on_the_results": {"notes": ["Through its 5 O, Ni1 shares edges with 5 Ni and 1 Sb, and corners with 2 Ni (Ni–O–Ni 162 to 170°) and 3 Sb. Through its 5 O, Ni2 shares edges with 5 Ni, and corners with 2 Ni (Ni–O–Ni 162 to 170°) and 5 Sb. Through its 3 O, Sb shares an edge with 1 Ni, and corners with 8 Ni.", "The lowest calculated mixture of competing phases rests on the fitted energy of Ni, with which that metal's compounds are usually off by 0.1 eV for each of its atoms, and seldom by over 0.3. Alloys and other metal-rich compounds of Ni are left out in r²SCAN+U, and one of them might lower the mixture.", "Occupations of the d shells' natural orbitals, out of 1 for each spin, with U = 2.4 eV on Ni: Ni1, majority 1.00 × 2, 0.99 × 3 and minority 1.00 × 2, 0.99, 0.18, 0.17; Ni2, majority 1.00 × 3, 0.99 × 2 and minority 1.00 × 2, 0.99, 0.18, 0.13."]}, "run_times": {"relaxation_and_ground_state": ["The learned potential PET-OMat, first guess at the structure, which DFT may not use (12 atoms): 15 s on 4 vCPUs (AMD EPYC).", "r²SCAN+U single point, 2 runs (12 atoms): 13 s (80 k-points, light settings) and 24 s (60 k-points, spin-polarised) on 4 vCPUs (AMD EPYC).", "r²SCAN+U single point, 40 runs (spin-polarised): from 5 s (12 atoms, 96 k-points, light settings) to 28 s (24 atoms, 120 k-points) on 16 vCPUs (AMD EPYC), summing to 8.1 min.", "r²SCAN+U relaxation, 2 runs (spin-polarised, 8 steps): 25 s (24 atoms, 32 k-points) and 27 s (12 atoms, 120 k-points) on 16 vCPUs (AMD EPYC).", "r²SCAN+U single point with band energies, 4 runs (24 atoms, spin-polarised): from 15 s (24 k-points, bands at 14 k-points) to 55 s (120 k-points, bands at 129 k-points) on 16 vCPUs (AMD EPYC), summing to 2.4 min.", "r²SCAN+U+SOC single point with band energies (24 atoms, 24 k-points, bands at 14 k-points): 55 s on 16 vCPUs (AMD EPYC).", "Together these used 3.3 vCPU-hours."]}}